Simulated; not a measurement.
{"series": "O at the asymmetric 52.2° boundary (3 -4 0)/(2 -11 10) (Σ75) of Cu (fcc)", "what_changes": "the coverage", "about": "These values are gathered from the members' own records, and the series may have further members that aren't given here. A pair of members is compared in the methods that have both. The methods disagree on it if two put it in opposite orders, each by more than any stated margin, and it's otherwise too close to tell if one is within that margin. Signs are counted likewise. A percentage is null where the mean size is within the margin. Agreement between methods doesn't show that they're right.", "quantities": [{"quantity": "the added specific resistance at 300 K, in fΩ m²", "methods_and_checks": ["Plane-wave DFT, of one flat boundary in a small repeat, which r²SCAN relaxed from learned potentials' proposals. Clean, it has about 0.2 fΩ m² in r²SCAN. A resistance is from the Landauer transmission, and leaves out the perfect crystals' ballistic one. We found no usable measurement of what a known amount of an impurity adds to a boundary's resistance. On elemental metals' clean boundaries this method missed its lab check, as in earlier studies, since real polycrystals resisted up to several times as much. These energies haven't been compared with measurements."], "members": [{"member": "2.09 per nm²", "note": "The host has changed its form, which the added resistance includes. With the guests taken out again, r²SCAN relaxes it to 0.12 eV a repeat above the clean form, where it has 0.193 fΩ m² against the clean form's 0.196. ", "r²SCAN": 0.192, "PBEsol": 0.187, "LAK": 0.195}, {"member": "4.17 per nm²", "note": "The host has changed its form, which the added resistance includes. With the guests taken out again, r²SCAN relaxes it to 0.15 eV a repeat above the clean form, where it has 0.183 fΩ m² against the clean form's 0.196. ", "r²SCAN": 0.484, "PBEsol": 0.462, "LAK": 0.496}, {"member": "8.34 per nm²", "note": "Fewer than two of the independent searches ended on a form that r²SCAN puts within 0.03 J/m² of this one, so a lower one may well exist. ", "r²SCAN": 1.576, "PBEsol": 1.442, "LAK": 1.647}], "agreement": {"margin": 0.003, "all methods": {"on_each_member's_sign": {"agree": 3, "disagree": 0}, "on_each_pair's_order": {"agree": 3, "disagree": 0}}, "PBEsol against r²SCAN": {"on_each_member's_sign": {"agree": 3, "disagree": 0}, "on_each_pair's_order": {"agree": 3, "disagree": 0}, "mean_difference": -0.0537, "mean_absolute_difference_as_percent_of_the_mean_size": 7.1, "mean_absolute_difference_in_changes_between_members_as_percent_of_their_mean_size": 9.3}, "LAK against r²SCAN": {"on_each_member's_sign": {"agree": 3, "disagree": 0}, "on_each_pair's_order": {"agree": 3, "disagree": 0}, "mean_difference": 0.0287, "mean_absolute_difference_as_percent_of_the_mean_size": 3.8, "mean_absolute_difference_in_changes_between_members_as_percent_of_their_mean_size": 4.9}}}, {"quantity": "the segregation energy from the bulk, in eV for each guest, which favours the boundary if negative", "methods_and_checks": ["Plane-wave DFT, of one flat boundary in a small repeat, which r²SCAN relaxed from learned potentials' proposals. Clean, it has about 0.2 fΩ m² in r²SCAN. A resistance is from the Landauer transmission, and leaves out the perfect crystals' ballistic one. We found no usable measurement of what a known amount of an impurity adds to a boundary's resistance. On elemental metals' clean boundaries this method missed its lab check, as in earlier studies, since real polycrystals resisted up to several times as much. These energies haven't been compared with measurements."], "members": [{"member": "2.09 per nm²", "note": "The host has changed its form, which the added resistance includes. With the guests taken out again, r²SCAN relaxes it to 0.12 eV a repeat above the clean form, where it has 0.193 fΩ m² against the clean form's 0.196. ", "r²SCAN": -1.28, "PBEsol": -1.29, "RPBE": -1.09}, {"member": "4.17 per nm²", "note": "The host has changed its form, which the added resistance includes. With the guests taken out again, r²SCAN relaxes it to 0.15 eV a repeat above the clean form, where it has 0.183 fΩ m² against the clean form's 0.196. ", "r²SCAN": -1.32, "PBEsol": -1.32, "RPBE": -1.13}, {"member": "8.34 per nm²", "note": "Fewer than two of the independent searches ended on a form that r²SCAN puts within 0.03 J/m² of this one, so a lower one may well exist. ", "r²SCAN": -1.28, "PBEsol": -1.27, "RPBE": -1.09}], "agreement": {"margin": 0.1, "all methods": {"on_each_member's_sign": {"agree": 3, "disagree": 0}, "on_each_pair's_order": {"agree": 0, "disagree": 0, "too_close_to_tell": 3}}, "PBEsol against r²SCAN": {"on_each_member's_sign": {"agree": 3, "disagree": 0}, "on_each_pair's_order": {"agree": 0, "disagree": 0, "too_close_to_tell": 3}, "mean_difference": 0.0, "mean_absolute_difference_as_percent_of_the_mean_size": 0.5, "mean_absolute_difference_in_changes_between_members_as_percent_of_their_mean_size": null}, "RPBE against r²SCAN": {"on_each_member's_sign": {"agree": 3, "disagree": 0}, "on_each_pair's_order": {"agree": 0, "disagree": 0, "too_close_to_tell": 3}, "mean_difference": 0.19, "mean_absolute_difference_as_percent_of_the_mean_size": 14.7, "mean_absolute_difference_in_changes_between_members_as_percent_of_their_mean_size": null}}}]}